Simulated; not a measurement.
{"formula": "Co4NiIr4", "space_group": "I4/mmm", "property": "altermagnetism and spin splitting", "method": {"name": "r²SCAN", "program": "dft", "known_error": "Its classing of a given order agreed with a second analysis for all 137 antiferromagnets in our tests, so it is as sure as the calculated order and structure."}, "notes": ["The values leave out spin–orbit coupling.", "The remaining notes are on the crystal's structure and ground state.", "r²SCAN puts the magnetic metals Cr, Fe and Co too low in energy beside many of their compounds, so one that has been made can seem unstable, most of all where that element is among its competing phases.", "r²SCAN can give a metal moments that are too large, or that the real one lacks, and can choose the wrong order."], "structure": {"cell": {"a": 7.821, "c": 3.654}, "sites": [["Co", "8i", 0.339, 0, 0], ["Ni", "2a", 0, 0, 0], ["Ir", "8h", 0.3348, 0.3348, 0]], "relaxed_in": "r²SCAN", "starting_structure": "a calculated one from the Alexandria database"}, "values": {"is_altermagnet": false, "largest_spin_moment_within_a_sphere_μB": 1.95, "best_other_order_less_best_altermagnet_meV_per_magnetic_atom": -124}, "ground_state": {"method": "r²SCAN", "program": "dft", "energy_above_hull_meV_per_atom": 54, "magnetic_order": "antiferromagnetic"}, "notes_on_the_results": {"notes": ["In the calculated order, spins are parallel out to 3.65 Å, and opposed in all of the Co–Co pairs at 3.75 Å and in none at 4.44 Å. The real crystal's pattern can be another.", "It isn't an altermagnet, since a translation takes one spin's atoms to the other's, which makes the two spins' bands the same at every k-point. Of the orders that were searched, the best altermagnet lies 124 meV per Co higher. That compares the best order of each sort on the structure and k-points of the search's rougher runs, and so leaves out what each gains by relaxing."]}}